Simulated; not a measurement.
{"formula": "Au4GaGe", "space_group": "P2/m", "property": "optical response and colour of a metal", "method": {"name": "r²SCAN", "program": "dft", "known_error": "In our tests on 21 metals, its reflectance near 633 nm missed the measured one by 4 percentage points in the median, but by 19 to 28 in copper, TiN and AuAl₂, and in an earlier test by 38 in VN."}, "notes": ["The spectrum is that of independent particles, without local fields or spin–orbit coupling. The free electrons' damping isn't calculated, but taken as 0.1 eV. The transitions between bands are smeared by 0.1 eV, and their lifetimes, which would smooth peaks and dips, are left out.", "A reflectance is a flat surface's at normal incidence, and the colour is that of its mirror reflection in daylight. They and ε are means over polarisations. The film is free-standing and has that mean ε, and the sunlight is AM1.5G. The sphere is far smaller than the wavelength, and a value for a range is a mean over photon energy.", "r²SCAN puts the filled d bands of Au too high, so any transitions from them begin too low, in a true metal by some tenths of an eV.", "The lowest plasmon is taken as the first energy at which ε₁ rises through zero with an ε₂ under 2, or under 5 if that zero is sharp. The strongest peak of energy loss can lie far higher. Over 8 eV ε₁ often grazes zero, so the plasmon can be many eV wide, and another zero could have counted. Its energy hasn't been tested against measurement."], "structure": {"cell": {"a": 3.894, "b": 3.497, "c": 7.953, "beta": 90.04}, "sites": [["Au", "2m", 0.1017, 0, 0.6707], ["Au", "2n", 0.3924, 0.5, 0.1664], ["Ga", "1a", 0, 0, 0], ["Ge", "1h", 0.5, 0.5, 0.5]], "relaxed_in": "r²SCAN", "starting_structure": "a calculated one from the Alexandria database"}, "values": {"unscreened_plasma_energy_of_free_electrons_eV": 6.47, "least_unscreened_plasma_energy_over_polarisations_eV": 5.88, "polarisation_of_plasmon_and_onset": "in the direction in which the crystal conducts best", "lowest_plasmon_eV": 10.3, "interband_onset_eV": null, "reflectance_percent": {"450 nm": 67, "550 nm": 71, "633 nm": 73, "650 nm": 73}, "permittivity_at_633_nm": {"ε1": -16, "ε2": 21}, "interband_ε2": {"0.5 eV": 115, "0.75 eV": 75, "1 eV": 49, "1.25 eV": 37, "1.5 eV": 26, "2 eV": 20, "3 eV": 10, "5 eV": 5.5}, "plasmonic_quality_−ε1/ε2_at_633_nm": 0.77, "colour_CIELAB": {"L*": 88, "a*": 0, "b*": 3, "C*": 3}, "sunlight_absorbed_by_an_opaque_piece_percent": 25, "daylight_through_a_10_nm_film_percent": 21, "width_of_hyperbolic_range_eV": 0.0, "absorption_of_a_small_sphere_in_water_um2_per_um3": {"400 to 700 nm": 14, "700 to 1350 nm": 2.8}, "mean_interband_ε2_from_800_to_2500_nm": 55}, "ground_state": {"method": "r²SCAN", "program": "dft", "energy_above_hull_meV_per_atom": 88, "magnetic_order": "none"}, "notes_on_the_results": {"notes": ["The free electrons' plasma energy is 6.47 eV (6.8 along b, 6.7 at 7° from a and 5.9 nearly perpendicular to the ab plane). The plasmon is given for light polarised in the direction in which the crystal conducts best. With the transitions between bands, the lowest plasmon lies at 10.30 eV, where that polarisation's ε₁ rises through zero and ε₂, with the free electrons' part, is 1.8.", "For light polarised in the direction in which the crystal conducts best, the ε₂ of the transitions between bands is already over 1 at 0.3 eV, the lowest energy that is looked at, so no onset is given. A clear window, in which it stays under 1 just above the plasmon, is looked for only where the plasmon lies under 5 eV.", "At 633 nm, by axis, ε is −21 + 16i along b, −19 + 19i along a and −8.3 + 28i along c. Depending on the polarisation, the reflectance runs from 65 to 79%, a contrast of 14 points.", "The absorption of a small sphere of it in water has no strong, clear peak between 0.5 and 5 eV, but rises to 93 μm² per μm³ by 5 eV. The sphere's plasmon needs ε₁ near −3.5 and a small ε₂."]}, "run_times": {"this_property": ["r²SCAN single point with independent-particle optics (6 atoms, 540 k-points, 270-point k-mesh for the optics, 87 bands, k·p interpolation between the k-points): 81 s on 4 vCPUs (AMD EPYC)."]}}